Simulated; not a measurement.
{"material": "amorphous In₂O₃", "defect": "F in place of O", "method": "These results are calculated by density functional theory, in the hybrid HSE06 unless a key names another functional. The film is modelled by 6 periodic cells, with no surface, which were chosen from 8 for a low energy and a wide gap. First the learned potential PET-MAD-S 1.6 quenched them from the melt at about 60 K/ps, with springs to keep hot anions from pairing. r²SCAN then aged each by keeping whichever of over 100 local disturbances lowered it, and r²SCAN+rVV10 relaxed it to zero stress. Plain r²SCAN then relaxed its atoms once more. Each site is a random O atom of a cell. The film only relaxes about the defect, and isn't melted or annealed with it, so an impurity that was there during growth may be bonded otherwise. Our plane-wave PAW DFT code relaxed each charge at fixed volume and spin, first in r²SCAN (500 eV) from distorted starts and from the neighbouring charges' structures, and then in HSE06 (450 eV) from the best of those, at the k-point (¼, ¼, ¼), with Γ too for the band edges. Spin–orbit coupling and zero-point motion are left out. Charged cells have Kumagai and Oba's correction, and vertical levels that of Gake et al., both in our own code, with the film's dielectric constants from perturbation theory in r²SCAN, at Γ in one to three of its cells.", "known_error": "In our tests, mostly on vacancies, H and main-group guests in oxides and nitrides, a site's thermodynamic level in HSE06 moved by 0.05 eV in VASP at the same structures (root mean square), by 0.2 in a cell four times as large, and by 0.2 with 60% more starts, which moved a mean of six sites by 0.1. Most hardly moved, and a few by 1 eV or more. Those starts moved HSE06's vertical levels by 0.4 eV, and formation energies in both HSE06 and r²SCAN by 0.2, apart from two sites in Si₃N₄. Where we compared them, HSE06's gaps of such cells lay from about 1.5 eV under measured ones (SiO₂ and AlN) to about 1 over (Nb₂O₅), so whether a level near an edge is in a real film's gap isn't settled.", "check_against_measurements": "In HSE06, eleven vertical levels in amorphous oxides were 0.9 eV from measured absorption, photoemission and detrapping energies (root mean square), which misses our bar of 0.6, though an absorption also has the attraction that these leave out. The error in a change was 1.2 eV, against 2.1 for predicting none. HSE06's thermodynamic levels in two silicate glasses failed against redox potentials in melts: under 80% of pairs were in order, and changes were worse than predicting none. A melt compensates each charge and these cells don't, and the errors follow the defect's charge, by about 1 eV for each unit.", "definitions": "A level is the Fermi level at which two relaxed charges are equal in energy, whatever barrier lies between them. A vertical level keeps the atoms of its first charge, and has no attraction between electron and hole. Each method's edges are its own highest filled and lowest empty levels of the same cell with nothing added. They can be tail states, and they and the film's own traps can lie on the miscoordinated atoms that a fast quench leaves. U is the level at which a charge gains an electron less that at which it loses one. It is given only at sites where every carrier is on or beside the defect, so its mean needn't be the difference of the mean levels. A carrier counts as spread if under about half of it lies in a sphere of 15 atoms' volume. So small a cell can't hold a shallow, hydrogen-like state. A state with no unpaired electron is spin-restricted. Each method has its own state of each charge, which is the lowest that it found, except that one with a spread carrier has to be 0.7 eV lower to count, and one with a carrier trapped elsewhere 0.5 eV. Charges that weren't tried can be lower, as the film itself can trap further carriers. A bond is any contact within 0.45 Å of the covalent radii's sum that no third atom bridges at over 80°. Formation energies have the Fermi level at the method's own valence edge, and exchange atoms with F₂ molecules and O₂ molecules. They leave out what the glass itself gained, where undoing the defect shows a gain.", "charges_tried": ["+1", "0", "−1"], "sites": 6, "levels": [{"charges": "+1/0", "above_valence_edge_in_hse06_ev": null, "below_conduction_edge_in_hse06_ev": null, "above_valence_edge_by_site_in_hse06_ev": [null, null, null, null, null, null], "notes_on_hse06": ["At all 6 sites there is no value, as a carrier is spread over the cell at charge 0."]}, {"charges": "0/−1", "above_valence_edge_in_hse06_ev": null, "below_conduction_edge_in_hse06_ev": null, "above_valence_edge_by_site_in_hse06_ev": [null, null, null, null, null, null], "notes_on_hse06": ["At all 6 sites there is no value, as a carrier is spread over the cell at charge 0 and −1."]}], "states_in_hse06": [{"charge": "+1", "sites_where_it_is_the_lowest_of_the_charges_tried_somewhere_in_the_gap": 6, "sites_by_unpaired_electrons": {"0": 6}, "bonds_of_the_added_F": {"In": {"mean_number": 2.7, "mean_length_angstrom": 2.23}}, "formation_energy_in_hse06_ev": {"mean": -3.4, "standard_deviation": 0.28, "sites": 6}, "formation_energy_in_r2scan_ev": {"mean": -2.65, "standard_deviation": 0.31, "sites": 6}}, {"charge": "0", "sites_by_where_its_carriers_lie": {"some spread over the cell": 6}, "sites_where_it_is_the_lowest_of_the_charges_tried_somewhere_in_the_gap": 0}, {"charge": "−1", "sites_by_where_its_carriers_lie": {"some spread over the cell": 6}, "sites_where_it_is_the_lowest_of_the_charges_tried_somewhere_in_the_gap": 0}], "film": {"cells": 6, "atoms_in_a_cell": {"In": 42, "O": 63}, "atoms_of_all_its_cells_by_number_of_bonds_in_r2scan": {"In": {"4": 3, "5": 90, "6": 153, "7": 6}, "O": {"3": 90, "4": 288}}, "density_in_r2scan_rvv10_g_per_cm3": 7.04, "static_dielectric_constant_in_r2scan": 15.31, "electronic_dielectric_constant_in_r2scan": 4.63, "gap_in_hse06_ev": 2.12, "gap_in_r2scan_ev": 1.12, "cells_found_to_trap_one_hole_stably_with_nothing_added_in_hse06": "6 of 6", "level_of_that_hole_above_valence_edge_in_hse06_ev": {"mean": 0.68, "standard_deviation": 0.09, "sites": 6}, "cells_found_to_trap_one_electron_stably_with_nothing_added_in_hse06": "0 of 6"}, "run_times": ["a batch of r²SCAN relaxations in our DFT code, 58 runs (105 atoms): 16 to 942 s each on 16 vCPUs (AMD EPYC).", "a batch of r²SCAN single points in our DFT code, 6 runs (105 atoms): 11 to 14 s each on 16 vCPUs (AMD EPYC).", "a batch of HSE06 relaxations in our DFT code, 33 runs (2 to 105 atoms): 12 to 1,135 s each on 16 vCPUs (AMD EPYC).", "a batch of HSE06 single points in our DFT code, 6 runs (105 atoms): 35 to 50 s each on 16 vCPUs (AMD EPYC)."]}